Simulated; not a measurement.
{"formula": "La2TiAu3Al4", "space_group": "P-4m2", "property": "plasma frequency and Fermi velocity", "method": {"name": "r²SCAN", "program": "The DFT code and BoltzTraP2 26.3.1", "known_error": "In our tests on 28 metals, its plasma frequencies missed the measured ones by 13% in the median and were mostly too high, most of all in the magnets Fe and FeSn, at 1.7 and 2.6 times the measured."}, "notes": ["BoltzTraP2 interpolated the bands from 6022 irreducible k-points. The sums over the Fermi surface are at 300 K, without spin–orbit coupling. The plasma frequency is Drude's, unscreened. All electrons are taken to have one mean free path λ, which isn't calculated. Correlations that make electrons heavier are left out.", "These are the figures of the magnetic order that is given, and can change much with that order."], "caution": "The crystal's structure or ground state is in some doubt; see the notes after the results.", "values": {"plasma_frequency_eV": 2.12, "rms_fermi_velocity_1e5_m_per_s": 2.2, "resistivity_times_mean_free_path_1e-16_ohm_m2": 28.3, "lowest_plasma_frequency_eV": 1.29, "highest_plasma_frequency_eV": 2.43, "resistivity_times_mean_free_path_along_best_axis_1e-16_ohm_m2": 22.8, "resistivity_times_mean_free_path_along_worst_axis_1e-16_ohm_m2": 54.8}, "structure": {"cell": {"a": 4.352, "c": 11.104}, "sites": [["La", "2g", 0, 0.5, 0.2504], ["Ti", "1a", 0, 0, 0], ["Au", "1b", 0.5, 0.5, 0], ["Au", "2g", 0, 0.5, 0.6276], ["Al", "1c", 0.5, 0.5, 0.5], ["Al", "1d", 0, 0, 0.5], ["Al", "2g", 0, 0.5, 0.8596]], "relaxed_in": "r²SCAN", "starting_structure": "a calculated one from the Alexandria database"}, "ground_state": {"method": "r²SCAN", "program": "dft", "energy_above_hull_meV_per_atom": 58, "magnetic_order": "antiferromagnetic"}, "notes_on_the_results": {"notes": ["The plasma frequency is 2.43 eV in the ab plane and 1.29 along c, with a root mean square of 2.12. On their own k-mesh, these sums have 0.75 states per eV and atom at the Fermi level.", "The resistivity times λ is 22.8 × 10⁻¹⁶ Ω m² in the ab plane and 54.8 along c, with a harmonic mean of 28.3.", "The remaining notes are on the crystal's structure and ground state.", "DFT often gives a metal weak moments that the real one lacks, so this one's may not be real."]}, "run_times": {"this_property": ["r²SCAN single point with band energies, 24 runs (20 atoms, 243 k-points, spin-polarised): from 45 s (bands at 60 k-points) to 4.8 min (bands at 753 k-points) on 16 vCPUs (AMD EPYC), summing to 84 min.", "BoltzTraP2, band interpolation and Boltzmann transport, 6 runs (20 atoms): from 3 s (16 bands, 30 irreducible k-points) to 56 s (18 bands, 2,360 irreducible k-points) on 4 vCPUs (Intel Xeon), summing to 84 s.", "BoltzTraP2, band interpolation and Boltzmann transport (20 atoms, 18 bands, 6,022 irreducible k-points): 2.9 min on 32 vCPUs (AMD EPYC).", "Together these used 24 vCPU-hours."]}}